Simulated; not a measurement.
{"formula": "Y2Fe3Al9", "space_group": "Cmcm", "property": "relaxed structure and formation energy", "method": {"name": "r²SCAN", "program": "dft", "known_error": "On magnetic metals in our tests, it missed measured formation enthalpies by 0.08 eV per atom and volumes by 2% on average. Its competing phases and elements may have used any of our builds. Put on one zero, their energies agreed within 0.13 meV per atom in nine of ten, but about one magnetic run in fifty ended in another state."}, "notes": ["A learned potential took the relaxation's first steps, and DFT finished it. No distortion of lower symmetry was looked for, except any that an order of spins or orbitals brings, so the crystal may be unstable against one.", "The hull is built from a list of measured and predicted phases of these elements, in the same method. Most of those were relaxed by a learned potential and then loosely by DFT, which in a few left the potential's cell as it was.", "In our tests the cohesive energies of 22 transition metals missed by 0.4 eV per atom on average, and a compound carries its elements' errors in proportion.", "The states at the Fermi level are averaged over about 0.1 eV.", "A label such as Fe1 counts that element's sites, in the structure's order.", "The formation energy is relative to hcp Y (ferromagnetic in r²SCAN, unlike the real metal; the moments lower that metal by about 40 meV per Y atom), ferromagnetic bcc Fe and fcc Al.", "Our list of phases has no other structure of this formula, so none was compared.", "r²SCAN puts the magnetic metals Cr, Fe and Co too low in energy beside many of their compounds, so one that has been made can seem unstable, most of all where that element is among its competing phases. In our tests, the formation energies of CoSb, Co₂P, Zr₂Co, HfCo₂, FeGe, FeSi and Cr₃Si lay about 0.1 to 0.2 eV per atom above measured ones, but those of Pt's alloys with Cr or Fe (CrPt₃, FePt, FePt₃ and Fe₃Pt) lay about as far below.", "r²SCAN can give a metal moments that are too large, or that the real one lacks, and can choose the wrong order."], "structure": {"cell": {"a": 12.612, "b": 7.624, "c": 9.447}, "sites": [["Y", "8g", 0.1566, 0.1593, 0.25], ["Fe", "4a", 0, 0, 0], ["Fe", "8e", 0.3252, 0, 0], ["Al", "4c", 0, 0.8621, 0.25], ["Al", "8f", 0, 0.3363, 0.0425], ["Al", "8g", 0.1091, 0.5494, 0.25], ["Al", "16h", 0.1682, 0.1757, 0.5742]], "relaxed_in": "r²SCAN", "before_relaxation": {"source": "a guess, made by putting other elements into another crystal's structure, and relaxing or resizing it with learned potentials", "space_group": "Cmcm", "cell": {"a": 12.745, "b": 7.514, "c": 9.407}, "sites": [["Y", "8g", 0.1586, 0.162, 0.25], ["Fe", "4a", 0, 0, 0], ["Fe", "8e", 0.3238, 0, 0], ["Al", "4c", 0, 0.8656, 0.25], ["Al", "8f", 0, 0.3371, 0.0444], ["Al", "8g", 0.1081, 0.5503, 0.25], ["Al", "16h", 0.1667, 0.1747, 0.5724]]}}, "values": {"formation_energy_eV_per_atom": -0.366, "energy_above_hull_meV_per_atom": 59, "cohesive_energy_eV_per_atom": 4.26, "band_gap_eV": 0.0, "states_at_fermi_level_per_eV_per_atom": 0.48, "unenhanced_sommerfeld_coefficient_mJ_per_K2_per_mol_of_atoms": 1.14, "density_g_per_cm3": 4.3, "volume_Å3_per_atom": 16.22, "magnetic_order": "antiferromagnetic", "kind_of_order_is_decided_in_this_method": true, "net_moment_μB_per_formula_unit": 0.0, "dimensions_of_bonding": 3, "is_polar": false, "nearest_neighbours_Å": {"Fe–Al": 2.49, "Y–Al": 3.01}, "neighbours": {"Y": "11 Al at 3.01 to 3.09 Å and 4 Fe (2 at 3.31 and 2 at 3.40 Å)", "Fe1": "8 Al (2 at 2.59 and 6 at 2.60 Å) and 4 Y at 3.31 Å [icosahedron]", "Fe2": "8 Al (2 at 2.49, 2 at 2.53 and 4 at 2.57 Å)", "Al1": "2 Fe at 2.59 Å, 8 Al (4 at 2.71, 2 at 2.75 and 2 at 3.15 Å) and 2 Y at 3.01 Å [distorted icosahedron]", "Al2": "3 Fe (2 at 2.57 and 1 at 2.60 Å), 8 Al at 2.62 to 3.21 Å and 2 Y at 3.09 Å", "Al3": "2 Fe at 2.53 Å, 8 Al at 2.75 to 3.21 Å and 2 Y at 3.03 and 3.07 Å", "Al4": "3 Fe (1 at 2.49, 1 at 2.57 and 1 at 2.60 Å), 5 Al at 2.69 to 3.02 Å and 3 Y (1 at 3.04, 1 at 3.05 and 1 at 3.07 Å)"}, "shortest_distances_of_other_pairs_Å": {"Y–Y": 3.95}, "lowest_mixture_of_other_formulas": [{"formula": "YFe4Al8", "space_group": "I4/mmm", "share_of_atoms": 0.557, "formation_energy_eV_per_atom": -0.379, "structure_is_from": "the Materials Project"}, {"formula": "YAl2", "space_group": "Fd-3m", "share_of_atoms": 0.257, "formation_energy_eV_per_atom": -0.581, "structure_is_from": "the Materials Project"}, {"formula": "YFe3Al9", "space_group": "C2/m", "share_of_atoms": 0.186, "formation_energy_eV_per_atom": -0.344, "structure_is_from": "the Materials Project"}], "energy_above_that_mixture_meV_per_atom": 59}, "notes_on_the_results": {"notes": ["The relaxed crystal is itself among the listed phases, one built by analogy with a form of Y₂Co₃Al₉."]}, "run_times": {"relaxation_and_ground_state": ["The learned potential PET-OMat, first guess at the structure, which DFT may not use (28 atoms): 12 s on 4 vCPUs (AMD EPYC).", "r²SCAN single point (28 atoms, 3×3×3 k-mesh, spin-polarised): 41 s on 4 vCPUs (Intel Xeon).", "r²SCAN single point, 37 runs: from 9 s (28 atoms, 128 k-points, light settings) to 65 s (56 atoms, 90 k-points, spin-polarised, light settings) on 16 vCPUs (AMD EPYC), summing to 24 min.", "r²SCAN relaxation, 3 runs (spin-polarised): from 50 s (28 atoms, 96 k-points, 8 steps) to 90 s (56 atoms, 54 k-points, 6 steps) on 16 vCPUs (AMD EPYC), summing to 3.5 min.", "r²SCAN single point with band energies (56 atoms, 96 k-points, bands at 72 k-points, spin-polarised): 2.4 min on 16 vCPUs (AMD EPYC).", "Together these used 8.0 vCPU-hours."]}}